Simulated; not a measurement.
{"title": "First ligand exchange, on dried amorphous SiO₂, with strained, exposed Si and 1.4 free OH per nm²: InMe₃ binds at O–H and loses Me as CH₄", "sort": "first ligand exchange", "process": "Steps of this sort occur in a precursor's half-cycle of atomic layer deposition. These molecules and this surface are one of many combinations that were calculated for comparison, and need not be a working process.", "equation": "O–H* + InMe₃ → O–InMe₂* + CH₄", "notation": "A star marks what is bound to the surface. Me is methyl.", "surface": "dried amorphous SiO₂, with strained, exposed Si and 1.4 free OH per nm²", "molecules": ["InMe₃, trimethylindium (TMIn)", "CH₄, methane"], "series": [{"series": "on several surfaces: InMe₃ binds at X–H and loses Me as CH₄", "what_changes": "the surface", "here": "dried amorphous SiO₂, with strained, exposed Si and 1.4 free OH per nm²"}, {"series": "on dried amorphous SiO₂, with strained, exposed Si and 1.4 free OH per nm²: MMe₃ binds at O–H and loses Me as CH₄", "what_changes": "the central atom M", "here": "In"}], "method": {"slab": "The slab was cut from a glass that the learned potential PET-MAD-S 1.6 quenched from the melt, and that r²SCAN+rVV10 relaxed to zero stress. Its lower part is held, and the cut bonds there are capped with H or OH. That potential chose which silanols to condense, and annealed the top, and r²SCAN+rVV10 then chose among several forms. This is one patch of 1.5 nm² of one glass, whose sites differ from each other and from other patches'. It has strained small rings, and hollows about 5 Å deep. Its two silanols are a vicinal pair, with no hydrogen bond. One top Si is strongly flattened, and may be unusually reactive. For this record DFT relaxed all but the 34 held atoms of the slab's 95 (Si₂₉H₈O₅₈), in a periodic cell of 12.05 by 12.04 Å at 91° (1.45 nm²) that is 27.5 Å high. Any DFT that went into making the slab beforehand, as for its lattice constants, was done in our DFT code, another plane-wave PAW code.", "dft": "Plane-wave PAW DFT in VASP 6.6.1, with a cutoff of 500 eV, the Γ point alone, Gaussian smearing of 0.01 eV and a dipole correction. Each gas is one molecule in a box, at the same cutoff. The PAW datasets are VASP's C_GW_new, H_GW, In_d, O_GW_new and Si, whose projectors are applied in real space on slabs. Structures were converged on r²SCAN+rVV10's own forces, to 0.03 eV/Å unless a doubt says otherwise, by our optimiser, in which a learned potential only chooses the next point. Each energy is then a single point from a fresh start, with its total moment held at a whole number. Where a closed shell on a slab had orbitals that polarise easily, or a narrow gap, a start with opposed moments was tried too, and a triplet if that won, if the gap was narrow or, in r²SCAN+rVV10, if one atom had filled and empty levels close together. A molecule with a small gap was tried at other total moments. Other methods began from r²SCAN+rVV10's moments, and on a slab kept an open shell's total. The lowest state is given, and that search can miss a lower one. The values in HSE06-D3(BJ), rev-vdW-DF2 and RPBE are such single points on r²SCAN+rVV10's structures, and not those methods' own minima or saddles. RPBE has no dispersion term, so can put a state that dispersion binds, as it does a large adsorbed molecule, far too high. Short launches in RPBE start each run, seed its spins, and print the charges of r²SCAN+rVV10's orbitals, which they then hold still. Their energies and forces, of which VASP can warn, aren't used.", "search": "Paths were searched with the potential PET-MAD (PET-MAD-S 1.6, learned from r²SCAN without spin), with D3(BJ) added. From 4 choices of reacting atoms it relaxed 224 poses with the bonds half made, tried to climb from 32 of them to saddles, and drove the bonds from 20 other starts, and found 52 paths, repeats included. A second learned potential made 172 further searches for saddles and relaxed 200 poses of the adsorbed gas. 6 of the lowest paths were then tried in DFT. The record gives one that runs downhill from the gas if there is one, and otherwise the lowest, preferring those without side reactions. Each saddle has a negative curvature in DFT, and was followed down on both sides. A lower path, or another reaction altogether, may exist. Any barrier between the gas and the path's start wasn't searched for in DFT.", "clusters": "A value “on a cluster” is the slab's in HSE06-D3(BJ), plus the named method's less HSE06-D3(BJ)'s on C3H13InOSi, which is cut from each structure around the reacting atoms, with H on its 3 cut bonds. A gas is its own cluster. Those runs are PySCF's, all-electron and scalar-relativistic (X2C), with density fitting and no counterpoise correction. The functionals are in x2c-TZVPPall with added diffuse functions, and the VV10 and rVV10 terms are evaluated on densities that were converged without them. CCSD(T) is on restricted Hartree–Fock orbitals in x2c-TZVPPall, with a frozen core, and without the empty natural orbitals that MP2 and HSE06 hardly fill. MP2 adds those orbitals and the step to x2c-QZVPPall with diffuse functions, without extrapolating. Whatever the cluster leaves out, such as most of a molecule's binding by dispersion, stays the hybrid's. As a test of the cut, the change from r²SCAN+rVV10 to HSE06-D3(BJ) in the barrier differs by 0.02 eV between cluster and slab, or 4% of that value. In six other cases, ωB97M-V's values on a cluster lay a mean 0.07 eV (6%) from its values on the whole slab in our DFT code, mostly binding more, and 0.19 eV (25%) for one adsorption.", "zero_point_terms": "They are harmonic, from the vibrations of 16 atoms at and around the reacting bonds, with all the others held. Each is for r²SCAN+rVV10's own states, and needn't suit a method whose value is between others. DFT's are from central differences of 0.03 Å, which soften the turning of an X–H, so that a free H₂'s or HF's reads up to about 200i cm⁻¹. "}, "known_errors": ["This sort of step missed our check against measurements. Against 4 measured apparent activation energies, of silanes with silica's OH and of water with Al–CH₃, with zero-point terms added, r²SCAN+rVV10 was off by 0.27 eV on average (31% of their mean size), and too low in 2. On the same structures the error was 0.26 eV (30%) in HSE06-D3(BJ), 0.28 eV (33%) in rev-vdW-DF2, 0.48 eV (56%) in RPBE. Of 5 differences over 0.3 eV between those cases, r²SCAN+rVV10 had the right sign in 3, and was off by 0.45 eV (55%) on average. One reference was measured in supercritical CO₂, and one is our slope through two measured rates. No barrier of a metal precursor, or on a nitride, was checked. As a rough test of energies, one molecule's ligand exchanges in r²SCAN+rVV10 released this share of a whole cycle's measured heat, which includes the film's condensation: 72% for Al₂O₃. These checks, and any counts of repeated searches, are from calculations in our DFT code, another code. On our DFT code's structures for 81 cases, VASP's barriers and energies differed from that code's by a mean 0.016 eV in r²SCAN+rVV10 (1.4% of their mean size), by 0.009 eV or less in HSE06-D3(BJ) and RPBE (under 1%), and by 0.031 eV in rev-vdW-DF2 (3%). In the 38 quickest of 64 cases that were repeated whole, r²SCAN+rVV10's values differed by a median 0.013 eV (1%). But three of those searches ended with another path or site, and had values up to fourfold, or 1.5 eV, apart.", "In 97 random steps of this kind, searched with one potential, a second search with twice the tries found a path more than 0.1 eV lower, or one with no barrier, in 16, where barriers averaged 0.9 eV. Three slower ones hadn't ended, and neither search can find a mechanism that wasn't among its routes.", "In our DFT code, a finer k-mesh moved barriers and reaction energies by under 0.01 eV on average (under 1%), and by 0.17 eV at most.", "Reactions weren't tested so. Those tests were in our DFT code.", "Energies are electronic ones, extrapolated to no smearing, with no zero-point, thermal or entropy terms and no spin–orbit coupling. They hold for this slab and coverage, and the slab's size wasn't varied for this case."], "reacting_bonds": {"site_and_mechanism": "at an OH bonded to one Si, with that group's own hydrogen", "bonds_to_form": ["H95–C101", "In96–O94"], "bonds_to_break": ["O94–H95", "In96–C101"]}, "outcome": "One saddle was found on the path.", "values": [{"quantity": "barrier", "definition": "The energy of the saddle less that of the adsorbed complex. The path itself starts 0.04 eV above the latter, and no barrier between those two was calculated.", "eV": {"r²SCAN+rVV10": 0.46, "CCSD(T) on a cluster": 0.67, "HSE06-D3(BJ)": 0.54, "rev-vdW-DF2": 0.44, "RPBE": 0.66, "ωB97M-V on a cluster": 0.65}, "agreement": "The slab's 3 methods with dispersion span 0.10 eV, or 22% of r²SCAN+rVV10's value.", "zero_point_term_to_add_eV": {"r²SCAN+rVV10": -0.1}}, {"quantity": "saddle's energy from the gas", "definition": "The energy of the saddle less that of the reactants apart. It's negative where the saddle lies below the gas's level.", "eV": {"r²SCAN+rVV10": -0.39, "CCSD(T) on a cluster": -0.26, "HSE06-D3(BJ)": -0.37, "rev-vdW-DF2": -0.31, "RPBE": 0.71, "ωB97M-V on a cluster": -0.28}, "agreement": "The slab's 3 methods with dispersion agree on the sign, and span 0.08 eV, or 21% of r²SCAN+rVV10's value. RPBE, without dispersion, has the opposite sign to r²SCAN+rVV10.", "zero_point_term_to_add_eV": {"r²SCAN+rVV10": -0.06}}, {"quantity": "reverse barrier", "definition": "The energy of the saddle less that of the path's end.", "eV": {"r²SCAN+rVV10": 1.49, "CCSD(T) on a cluster": 1.65, "HSE06-D3(BJ)": 1.47, "rev-vdW-DF2": 1.44, "RPBE": 1.49, "ωB97M-V on a cluster": 1.59}, "agreement": "The slab's 3 methods with dispersion span 0.05 eV, or 3% of r²SCAN+rVV10's value.", "zero_point_term_to_add_eV": {"r²SCAN+rVV10": -0.12}}, {"quantity": "largest rise", "definition": "Each method's own largest rise from one state to a later one, between the reactants and the products, among the states that it calculated. In r²SCAN+rVV10 it's from the adsorbed complex to the saddle.", "eV": {"r²SCAN+rVV10": 0.46, "CCSD(T) on a cluster": 0.67, "HSE06-D3(BJ)": 0.54, "rev-vdW-DF2": 0.44, "RPBE": 0.71, "ωB97M-V on a cluster": 0.65}, "agreement": "The slab's 3 methods with dispersion span 0.10 eV, or 22% of r²SCAN+rVV10's value.", "zero_point_term_to_add_eV": {"r²SCAN+rVV10": -0.1}}, {"quantity": "adsorption energy", "definition": "The energy of the adsorbed complex less that of the reactants apart. It's negative where the gas binds, before it reacts. Only places near the reacting sites were searched.", "eV": {"r²SCAN+rVV10": -0.85, "CCSD(T) on a cluster": -0.93, "HSE06-D3(BJ)": -0.91, "rev-vdW-DF2": -0.75, "RPBE": 0.05, "ωB97M-V on a cluster": -0.93}, "agreement": "The slab's 3 methods with dispersion agree on the sign, and span 0.16 eV, or 19% of r²SCAN+rVV10's value. RPBE, without dispersion, has the opposite sign to r²SCAN+rVV10.", "zero_point_term_to_add_eV": {"r²SCAN+rVV10": 0.04}}, {"quantity": "reaction energy", "definition": "The energy of the products apart less that of the reactants apart. It's negative where the step releases energy. The surface after was relaxed from this path's end, and may not be in its lowest form.", "eV": {"r²SCAN+rVV10": -1.72, "CCSD(T) on a cluster": -1.76, "HSE06-D3(BJ)": -1.7, "rev-vdW-DF2": -1.63, "RPBE": -0.84, "ωB97M-V on a cluster": -1.72}, "agreement": "The slab's 3 methods with dispersion agree on the sign, and span 0.09 eV, or 5% of r²SCAN+rVV10's value. RPBE, without dispersion, has the same sign as r²SCAN+rVV10.", "zero_point_term_to_add_eV": {"r²SCAN+rVV10": 0.03}}, {"quantity": "reaction energy before anything leaves", "definition": "The energy of the path's end less that of the reactants apart.", "eV": {"r²SCAN+rVV10": -1.88, "CCSD(T) on a cluster": -1.91, "HSE06-D3(BJ)": -1.84, "rev-vdW-DF2": -1.75, "RPBE": -0.78, "ωB97M-V on a cluster": -1.87}, "agreement": "The slab's 3 methods with dispersion agree on the sign, and span 0.13 eV, or 7% of r²SCAN+rVV10's value. RPBE, without dispersion, has the same sign as r²SCAN+rVV10.", "zero_point_term_to_add_eV": {"r²SCAN+rVV10": 0.06}}, {"quantity": "desorption energy of what leaves", "definition": "The energy of the products apart less that of the path's end. It includes the surface's relaxation afterwards, and no barrier to it was searched for.", "eV": {"r²SCAN+rVV10": 0.16, "CCSD(T) on a cluster": 0.15, "HSE06-D3(BJ)": 0.14, "rev-vdW-DF2": 0.12, "RPBE": -0.06, "ωB97M-V on a cluster": 0.15}, "agreement": "The slab's 3 methods with dispersion agree on the sign, and span 0.04 eV, or 25% of r²SCAN+rVV10's value. RPBE, without dispersion, has the opposite sign to r²SCAN+rVV10.", "zero_point_term_to_add_eV": {"r²SCAN+rVV10": -0.02}}], "rate_constants": {"about": "log₁₀ of rates in s⁻¹ over one saddle at one site, by harmonic transition-state theory. Each takes its method's energies, and r²SCAN+rVV10's quantum vibrations of the atoms that the zero-point terms cover, with those under 50 cm⁻¹ raised to that. The spread is that of the methods with dispersion. It isn't the whole error, since tunnelling, other paths, anharmonic motion and the other atoms' entropy are left out. None is given where a barrier is too low for the theory, or from a molecule that the method binds by under 3kT. They haven't been checked against measurements, and aren't rates of growth or etching.", "tables": [{"of": "From the gas over the saddle. It's for a free site and an ideal gas at 1 Torr, and holds while adsorbed molecules mostly desorb again. None is given where they would mostly fill the site.", "rates": [{"celsius": 100, "log10_per_second": {"r²SCAN+rVV10": null, "CCSD(T) on a cluster": 4.3, "HSE06-D3(BJ)": null, "rev-vdW-DF2": null, "RPBE": -8.8, "ωB97M-V on a cluster": 4.6}}, {"celsius": 200, "log10_per_second": {"r²SCAN+rVV10": null, "CCSD(T) on a cluster": 3.4, "HSE06-D3(BJ)": null, "rev-vdW-DF2": 4.0, "RPBE": -6.8, "ωB97M-V on a cluster": 3.7}}, {"celsius": 300, "log10_per_second": {"r²SCAN+rVV10": 4.0, "CCSD(T) on a cluster": 2.9, "HSE06-D3(BJ)": 3.9, "rev-vdW-DF2": 3.4, "RPBE": -5.6, "ωB97M-V on a cluster": 3.1}, "spread_in_decades": 1.1}, {"celsius": 400, "log10_per_second": {"r²SCAN+rVV10": 3.5, "CCSD(T) on a cluster": 2.6, "HSE06-D3(BJ)": 3.4, "rev-vdW-DF2": 3.0, "RPBE": -4.7, "ωB97M-V on a cluster": 2.7}, "spread_in_decades": 0.9}]}, {"of": "From the adsorbed complex over the saddle. The molecule can desorb instead, so this doesn't rank gases by how readily they react.", "rates": [{"celsius": 100, "log10_per_second": {"r²SCAN+rVV10": 7.2, "CCSD(T) on a cluster": 4.3, "HSE06-D3(BJ)": 6.2, "rev-vdW-DF2": 7.5, "RPBE": null, "ωB97M-V on a cluster": 4.6}, "spread_in_decades": 3.2}, {"celsius": 200, "log10_per_second": {"r²SCAN+rVV10": 8.2, "CCSD(T) on a cluster": 5.9, "HSE06-D3(BJ)": 7.4, "rev-vdW-DF2": 8.5, "RPBE": null, "ωB97M-V on a cluster": 6.2}, "spread_in_decades": 2.6}, {"celsius": 300, "log10_per_second": {"r²SCAN+rVV10": 8.9, "CCSD(T) on a cluster": 7.0, "HSE06-D3(BJ)": 8.2, "rev-vdW-DF2": 9.1, "RPBE": null, "ωB97M-V on a cluster": 7.2}, "spread_in_decades": 2.1}, {"celsius": 400, "log10_per_second": {"r²SCAN+rVV10": 9.4, "CCSD(T) on a cluster": 7.7, "HSE06-D3(BJ)": 8.8, "rev-vdW-DF2": 9.5, "RPBE": null, "ωB97M-V on a cluster": 7.9}, "spread_in_decades": 1.8}]}, {"of": "Backwards from the path's end over the saddle. The molecule can desorb instead, so this doesn't rank gases by how readily they react.", "rates": [{"celsius": 100, "log10_per_second": {"r²SCAN+rVV10": -7.0, "CCSD(T) on a cluster": -9.1, "HSE06-D3(BJ)": -6.7, "rev-vdW-DF2": null, "RPBE": null, "ωB97M-V on a cluster": -8.4}}, {"celsius": 200, "log10_per_second": {"r²SCAN+rVV10": -3.2, "CCSD(T) on a cluster": null, "HSE06-D3(BJ)": null, "rev-vdW-DF2": null, "RPBE": null, "ωB97M-V on a cluster": -4.2}}]}]}, "notes": ["A separate search over sites and conformers found no product of this equation alone that lies more than 0.05 eV below this path's.", "HSE06-D3(BJ)'s exact exchange is on VASP's coarser grid (PRECFOCK = Fast). "], "states": {"about": "All of these are r²SCAN+rVV10's, unless a key names another method. An atom's number is its place in the cell, and a bonded neighbour is any atom within about 1.3 times the sum of the covalent radii, which at a saddle can be a mere contact. Energies count from the surface before the step, with any arriving gas far away. An imaginary wavenumber is from DFT's curvature along a direction that the optimiser's model gave, so its size is roughly a lower limit. Stiff vibrations are the harmonic ones above 1300 cm⁻¹, of the atoms around the reacting bonds alone. A slab's gap and edges are those of the whole thin slab at its k-points, surface states and underside included, so they aren't the material's own. Where a molecule has no bound empty level, its LUMO is a state of its box. The dipole is the whole cell's, and is positive where its positive end is on top. Bader's charges are from VASP's smooth valence density, in basins that critic2 found, and in tests lay up to 0.23 e from those of our DFT code (about 6% of Si's, and 10% of H's). ", "in_order": [{"state": "the surface before the step", "is": "a minimum", "lengths_Å": {"O94–H95": 0.96}, "stiff_vibrations_per_cm": [3848], "bonded_neighbours_Å": {"O94": "H95 0.96, Si79 1.62", "H95": "O94 0.96"}, "bader_charges_e": {"O94": -1.46, "H95": 0.67}, "gap_eV": {"r²SCAN+rVV10": 5.79, "HSE06-D3(BJ)": 6.89}, "band_edges_from_the_vacuum_eV": {"r²SCAN+rVV10": {"highest_filled": -8.0, "lowest_empty": -2.22}, "HSE06-D3(BJ)": {"highest_filled": -8.95, "lowest_empty": -2.05}}, "dipole_e_Å": -0.42}, {"state": "the arriving gas", "is": "a molecule of InC₃H₉", "lengths_Å": {"In96–C101": 2.17}, "bonded_neighbours_Å": {"In96": "C97 2.17, C101 2.17, C105 2.17", "C101": "H102 1.09, H103 1.09, H104 1.09, In96 2.17"}, "bader_charges_e": {"In96": 1.19, "C101": -0.28}, "homo_lumo_gap_eV": {"r²SCAN+rVV10": 4.72, "HSE06-D3(BJ)": 5.37}}, {"state": "the adsorbed complex", "is": "a minimum off the path, the lowest that was found with the gas whole, which may lie at another site", "energy_eV": -0.85, "lengths_Å": {"In96–C101": 2.17, "In96–O94": 2.57, "In96–H95": 2.84}, "bonded_neighbours_Å": {"O94": "H95 0.96, Si79 1.65, In96 2.57", "H95": "O94 0.96", "In96": "C101 2.17, C105 2.19, C97 2.19, O94 2.57", "C101": "H104 1.09, H103 1.09, H102 1.09, In96 2.17"}, "bader_charges_e": {"O94": -1.47, "H95": 0.67, "In96": 1.25, "C101": -0.37, "sum over the atoms from the gas": 0.01}, "gap_eV": {"r²SCAN+rVV10": 3.72, "HSE06-D3(BJ)": 4.45}, "dipole_e_Å": -0.48}, {"state": "the path's start", "is": "a minimum", "energy_eV": -0.81, "lengths_Å": {"H95–C101": 2.43, "In96–O94": 2.63, "O94–H95": 0.97, "In96–C101": 2.19}}, {"state": "the saddle", "is": "a saddle", "energy_eV": -0.39, "lengths_Å": {"H95–C101": 1.49, "In96–O94": 2.36, "O94–H95": 1.16, "In96–C101": 2.39}, "angles_deg": {"O94–H95–C101": 168, "In96–C101–H95": 61, "H95–O94–In96": 63, "C101–In96–O94": 67}, "imaginary_wavenumber_per_cm": 994, "bonded_neighbours_Å": {"O94": "H95 1.16, Si79 1.61, In96 2.36", "H95": "O94 1.16, In96 2.11", "In96": "H95 2.11, C105 2.15, C97 2.16, C101 2.39, O94 2.36", "C101": "H102 1.09, H104 1.10, H103 1.10, In96 2.39"}, "bader_charges_e": {"O94": -1.49, "H95": 0.52, "In96": 1.34, "C101": -0.41}, "gap_eV": {"r²SCAN+rVV10": 4.27, "HSE06-D3(BJ)": 5.04}, "dipole_e_Å": -0.29}, {"state": "the path's end", "is": "a minimum", "energy_eV": -1.88, "lengths_Å": {"H95–C101": 1.09, "In96–O94": 2.08, "O94–H95": 2.64, "In96–C101": 3.18}, "bonded_neighbours_Å": {"O94": "Si79 1.58, In96 2.08", "H95": "C101 1.09", "In96": "O94 2.08, C105 2.14, C97 2.15", "C101": "H102 1.09, H104 1.09, H103 1.09, H95 1.09"}, "bader_charges_e": {"O94": -1.51, "H95": 0.02, "In96": 1.41, "C101": 0.0}, "gap_eV": {"r²SCAN+rVV10": 4.6, "HSE06-D3(BJ)": 5.4}, "dipole_e_Å": -0.27}, {"state": "the surface after the step", "is": "a minimum", "lengths_Å": {"In96–O94": 2.07}, "bonded_neighbours_Å": {"O94": "Si79 1.58, In96 2.07", "In96": "O94 2.07, C105 2.14, C97 2.15"}, "bader_charges_e": {"O94": -1.51, "In96": 1.4}, "gap_eV": {"r²SCAN+rVV10": 4.6, "HSE06-D3(BJ)": 5.4}, "band_edges_from_the_vacuum_eV": {"r²SCAN+rVV10": {"highest_filled": -6.78, "lowest_empty": -2.18}, "HSE06-D3(BJ)": {"highest_filled": -7.36, "lowest_empty": -1.96}}, "dipole_e_Å": -0.4}, {"state": "the leaving gas", "is": "a molecule of CH₄", "lengths_Å": {"H95–C101": 1.09}, "bonded_neighbours_Å": {"H95": "C101 1.09", "C101": "H95 1.09, H102 1.09, H104 1.09, H103 1.09"}, "bader_charges_e": {"H95": 0.0, "C101": 0.05}, "homo_lumo_gap_eV": {"r²SCAN+rVV10": 9.68, "HSE06-D3(BJ)": 10.15}}]}, "structures": {"about": "Positions in Å of the reacting groups and the atoms that hold them, with the vacuum along +z. The slab is periodic in its plane, so two bonded atoms may be printed a cell apart. The minima and saddles are r²SCAN+rVV10's.", "the path's start": "Si79 -0.65 6.37 14.91; O94 0.14 5.19 15.74; H95 0.15 5.25 16.71; In96 2.31 3.74 16.08; C97 4.03 4.68 15.11; H98 4.32 4.18 14.18; H99 4.86 4.62 15.82; H100 3.82 5.73 14.90; C101 1.96 4.45 18.12; H102 2.13 5.53 18.22; H103 2.65 3.96 18.80; H104 0.95 4.22 18.48; C105 1.26 1.95 15.46; H106 1.94 1.18 15.11; H107 0.68 1.56 16.31; H108 0.55 2.19 14.66", "the saddle": "Si79 -0.61 6.31 14.90; O94 0.20 5.12 15.62; H95 0.71 5.05 16.66; In96 2.20 3.87 15.74; C97 3.96 5.00 15.24; H98 4.33 4.74 14.25; H99 4.73 4.78 15.99; H100 3.73 6.07 15.27; C101 1.55 4.77 17.86; H102 1.92 5.77 18.10; H103 2.28 4.07 18.28; H104 0.64 4.59 18.44; C105 1.33 1.93 15.50; H106 2.06 1.19 15.16; H107 0.91 1.61 16.45; H108 0.51 2.00 14.77", "the path's end": "Si79 -0.58 6.28 14.91; O94 0.25 5.13 15.61; H95 1.19 4.56 18.01; In96 1.96 3.98 15.37; C97 3.74 5.18 15.46; H98 4.10 5.35 14.44; H99 4.51 4.66 16.03; H100 3.50 6.14 15.92; C101 2.04 4.13 18.55; H102 2.93 4.76 18.42; H103 2.24 3.12 18.22; H104 1.78 4.10 19.61; C105 1.20 1.98 15.40; H106 1.99 1.23 15.25; H107 0.72 1.82 16.37; H108 0.44 1.87 14.62"}, "run_times": ["search for the step's paths with the learned potential PET-MAD and D3(BJ) (108 atoms): 4,797 s on 16 vCPUs (AMD EPYC).", "first guesses at the step's saddles with the learned potential PET-MAD and D3(BJ) (108 atoms): 355 s on 16 vCPUs (Intel Xeon).", "searches for saddles and their ends with a learned potential, and not DFT, 3 runs (108 atoms): 12 to 106 s each on one shared H100.", "relaxations with a learned potential, and not DFT, 2 runs (103 to 108 atoms): 30 to 39 s each on one shared H100.", "checks of the proposed structures with the learned potential PET-MAD and D3(BJ), 2 runs (108 atoms): 50 to 185 s each on 8 vCPUs (AMD EPYC, Intel Xeon).", "search for the lowest product with the learned potential PET-MAD and D3(BJ) (108 atoms): 700 s on 16 vCPUs (AMD EPYC).", "single points of a molecule or a capped cluster in HSE06-D3(BJ), ωB97M-V, r²SCAN+rVV10, in a triple-zeta basis, in PySCF, 7 runs (5 to 19 atoms): 10 to 87 s each on 8 vCPUs (AMD EPYC, Intel Xeon).", "CCSD(T) of a molecule or a capped cluster in a triple-zeta basis, with MP2 in a quadruple-zeta one, in PySCF, 4 runs (5 to 14 atoms): 8 to 114 s each on 8 vCPUs (AMD EPYC, Intel Xeon).", "CCSD(T) of a molecule or a capped cluster in a triple-zeta basis, with MP2 in a quadruple-zeta one, in PySCF, 3 runs (19 atoms): 291 to 308 s each on 16 vCPUs (AMD EPYC, Intel Xeon)."]}